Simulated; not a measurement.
{"formula": "La4IrIn2", "space_group": "C2/m", "property": "electric field gradients and quadrupole couplings", "method": {"name": "r²SCAN", "program": "dft", "known_error": "These runs use's own PAW data, which differ from the ground state's."}, "notes": ["The gradients are for atoms at rest. Vzz is the tensor's principal value of largest size. A coupling is the size of eQVzz/h, for the isotope's tabulated quadrupole moment Q (Stone, IAEA, INDC(NDS)-0833, 2021). A site's number counts its element's sites in the structure's order.", "Spin–orbit coupling is left out, which can move the gradients at and beside Ir and In. In our tests it moved some heavy elements' by next to nothing, and Bi's in Bi₂Se₃ by over half."], "caution": "Some of these results are doubtful; see the notes after them.", "values": {"sites": {"La1": {"Vzz_1e21_V_per_m2": -3.53, "asymmetry": 0.37, "isotope": "139La", "quadrupole_coupling_size_MHz": 17.6, "highest_NQR_line_MHz": 3.72}, "La2": {"Vzz_1e21_V_per_m2": 15.3, "asymmetry": 0.18, "isotope": "139La", "quadrupole_coupling_size_MHz": 76.5, "highest_NQR_line_MHz": 16.3}, "Ir": {"Vzz_1e21_V_per_m2": 35.8, "asymmetry": 0.17, "Vzz_axis": "towards a neighbouring La", "isotope": "191Ir", "quadrupole_coupling_size_MHz": 707, "highest_NQR_line_MHz": 355}, "In": {"Vzz_1e21_V_per_m2": 8.47, "asymmetry": 0.34, "isotope": "115In", "quadrupole_coupling_size_MHz": 158, "highest_NQR_line_MHz": 26.1}}}, "structure": {"cell": {"a": 12.053, "b": 4.766, "c": 8.964, "beta": 120.31}, "sites": [["La", "4i", 0.074, 0, 0.3465], ["La", "4i", 0.329, 0, 0.9381], ["Ir", "2a", 0, 0, 0], ["In", "4i", 0.3641, 0, 0.3459]], "relaxed_in": "r²SCAN", "starting_structure": "a calculated one from the Alexandria database"}, "ground_state": {"method": "r²SCAN", "program": "dft", "energy_above_hull_meV_per_atom": 34, "magnetic_order": "none"}, "notes_on_the_results": {"notes": ["By Löwdin's projections in the DFT code, Ir's d orbitals hold 8.05 electrons, and dxy + dx²−y² − (dxz + dyz)/2 − dz² is +0.07, with z along the axis of Vzz. These counts move charge from anions to cations, so they compare only between sites with like neighbours, and to about 0.03 electron. A positive imbalance makes Vzz more positive, but uneven p orbitals, which aren't counted, often outweigh it.", "The gradient at Ir is less sure than the known error says.", "At La1, La2 and In, a coarser mesh of k-points may change the gradient by up to a quarter, or by 0.04 × 10²¹ V/m² where it is small."]}, "run_times": {"this_property": ["r²SCAN single point with electric field gradients (7 atoms, 1,920 k-points): 45 s on 16 vCPUs (Intel Xeon).", "r²SCAN single point with electric field gradients on a coarser k-mesh as a check (7 atoms, 864 k-points): 84 s on 4 vCPUs (Intel Xeon).", "r²SCAN single point (7 atoms, 450 k-points): 17 s on 16 vCPUs (AMD EPYC).", "Together these used 22 vCPU-minutes."]}}